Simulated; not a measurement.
{"formula": "HfS3", "space_group": "P2_1/m", "property": "phonon spectrum", "method": {"name": "harmonic phonons by finite displacements in r²SCAN+rVV10", "program": "The DFT code for the forces and phonopy 4.13 for the interpolation, with our own scripts for the force constants and sums", "known_error": "In our tests of r²SCAN on insulators without moments, the highest optical frequency at Γ, without any longitudinal shift, was typically 1.3% from the measured one (91 crystals) and the entropy at 298 K 1.2% (62), with nine in ten within about 6 and 4%, but one soft polar mode was 30% too low."}, "notes": ["The force constants are from frozen waves at 8 distinct wavevectors, on a superlattice that is at least 7 Å across.", "The LO–TO splitting is from Born charges and ε∞ found by perturbation theory with r²SCAN.", "The sums over the modes are given whether or not the crystal survives to each temperature, and leave out anharmonicity and thermal expansion.", "An instability between the calculated wavevectors could be missed, as could a weak one to a uniform strain.", "The Debye temperature is that of a Debye spectrum with the same mean frequency, and can lie far from the usual one, which rests on the sound waves.", "The dispersion's lines are in the reciprocal axes of the conventional cell, and run from Γ up to the wave that doubles the primitive cell. A point with * is interpolated, which is least sure for the lowest branches, and can make a real mode imaginary. At ζ = 0 the longitudinal modes have their shift for that direction. On a superlattice under 10 Å across, a low mode with * can be off by half or more, as one was in our test of HfVGe.", "Wavevectors q are in the reciprocal axes of the conventional cell.", "The values leave out spin–orbit coupling.", "The remaining notes are on the crystal's structure and ground state.", "The gap in r²SCAN+rVV10 is typically 20 to 30% too narrow, by our tests."], "caution": "Some of these results are doubtful; see the notes after them.", "structure": {"cell": {"a": 5.104, "b": 3.596, "c": 8.987, "beta": 97.43}, "sites": [["Hf", "2e", 0.2149, 0.25, 0.3453], ["S", "2e", 0.0302, 0.25, 0.8277], ["S", "2e", 0.6233, 0.25, 0.8301], ["S", "2e", 0.7377, 0.25, 0.4466]], "relaxed_in": "r²SCAN+rVV10", "starting_structure": "a calculated one from the Materials Project"}, "values": {"has_imaginary_modes": false, "highest_frequency_cm-1": 540, "optical_frequencies_at_gamma_cm-1": [73, 81, 101, 109, 118, 126, 127, 210, 215, 231, 235, 242, 258, 259, 264, 266, 322, 333, 342, 528, 531], "frequencies_at_zone_boundary_cm-1": {"q = (0, 0, 1/2)": [18, 24, 39, 68, 77, 102, 110, 118, 120, 125, 212, 214, 231, 236, 242, 256, 259, 265, 274, 322, 333, 350, 530, 532], "q = (1/2, 0, 0)": [62, 65, 69, 76, 109, 110, 149, 150, 152, 156, 208, 210, 233, 234, 250, 255, 269, 270, 298, 298, 339, 340, 536, 540], "q = (1/2, 0, 1/2)": [62, 65, 69, 73, 111, 113, 149, 150, 152, 155, 208, 209, 233, 234, 249, 253, 269, 270, 298, 299, 339, 340, 536, 540], "q = (0, 1/2, 1/2)": [86, 86, 92, 92, 97, 97, 153, 153, 229, 229, 234, 234, 237, 237, 261, 261, 298, 298, 301, 301, 320, 320, 521, 521], "q = (0, 1/2, 0)": [87, 87, 92, 92, 97, 97, 154, 154, 228, 228, 234, 234, 238, 238, 261, 261, 298, 298, 300, 300, 320, 320, 521, 521], "q = (1/2, 1/2, 0)": [95, 95, 115, 115, 148, 148, 158, 158, 227, 227, 237, 237, 254, 254, 260, 260, 269, 269, 311, 311, 334, 334, 529, 529], "q = (1/2, 1/2, 1/2)": [95, 95, 114, 114, 148, 148, 159, 159, 226, 226, 238, 238, 255, 255, 259, 259, 269, 269, 311, 311, 334, 334, 529, 529]}, "dispersion_cm-1": {"(ζ, 0, 0)": {"ζ = 0": [0, 0, 0, 73, 81, 102, 109, 118, 126, 127, 211, 215, 231, 242, 244, 258, 259, 266, 287, 322, 333, 342, 528, 531], "ζ = 1/8*": [15, 20, 37, 79, 81, 108, 115, 123, 125, 130, 210, 215, 231, 241, 245, 255, 264, 266, 289, 323, 325, 346, 529, 532], "ζ = 1/4*": [35, 38, 67, 75, 94, 112, 130, 134, 135, 139, 210, 213, 231, 239, 248, 254, 266, 270, 292, 313, 327, 347, 532, 535], "ζ = 3/8*": [52, 55, 70, 80, 105, 109, 145, 145, 147, 150, 209, 211, 232, 236, 250, 254, 267, 273, 295, 302, 333, 345, 535, 539], "ζ = 1/2": [62, 65, 69, 76, 109, 110, 149, 150, 152, 156, 208, 210, 233, 234, 250, 255, 269, 270, 298, 298, 339, 340, 536, 540]}, "(0, ζ, 0)": {"ζ = 0": [0, 0, 0, 73, 81, 101, 109, 118, 126, 127, 215, 226, 235, 242, 258, 259, 264, 266, 293, 322, 333, 342, 528, 531], "ζ = 1/8*": [23, 28, 68, 70, 98, 100, 105, 122, 146, 149, 227, 232, 240, 242, 254, 261, 262, 263, 295, 322, 331, 338, 527, 529], "ζ = 1/4*": [54, 57, 75, 94, 101, 108, 127, 130, 188, 189, 235, 243, 246, 248, 249, 252, 261, 274, 298, 322, 324, 330, 525, 526], "ζ = 3/8*": [79, 81, 83, 90, 99, 101, 147, 151, 218, 222, 232, 235, 241, 241, 254, 260, 279, 289, 302, 313, 321, 323, 522, 523], "ζ = 1/2": [86, 86, 92, 92, 97, 97, 153, 153, 229, 229, 234, 234, 237, 237, 261, 261, 298, 298, 301, 301, 320, 320, 521, 521]}, "(0, 0, ζ)": {"ζ = 0": [0, 0, 0, 73, 81, 101, 109, 118, 126, 127, 211, 215, 231, 235, 242, 258, 263, 266, 267, 322, 333, 350, 531, 531], "ζ = 1/8*": [7, 9, 14, 72, 80, 101, 109, 118, 125, 127, 211, 215, 231, 235, 242, 257, 263, 264, 269, 322, 333, 350, 531, 531], "ζ = 1/4*": [13, 17, 27, 71, 79, 101, 109, 119, 122, 126, 211, 215, 231, 235, 242, 257, 261, 264, 272, 322, 333, 350, 531, 531], "ζ = 3/8*": [17, 22, 36, 69, 78, 102, 109, 119, 120, 125, 212, 214, 231, 236, 242, 256, 260, 265, 273, 322, 333, 350, 530, 531], "ζ = 1/2": [18, 24, 39, 68, 77, 102, 110, 118, 120, 125, 212, 214, 231, 236, 242, 256, 259, 265, 274, 322, 333, 350, 530, 532]}}, "density_of_states": {"bin_width_cm-1": 40, "percent_of_modes": [1, 6, 16, 12, 2, 15, 21, 9, 8, 0, 0, 0, 0, 8]}, "mean_frequency_cm-1": 231, "mean_frequency_by_element_cm-1": {"Hf": 133, "S": 263}, "debye_temperature_of_the_mean_frequency_K": 442, "widest_gap_cm-1": 171, "branch_groups": [{"branches": 22, "range_cm-1": [0, 350], "kinetic_energy_percent": {"S": 73, "Hf": 27}}, {"branches": 2, "range_cm-1": [521, 540], "kinetic_energy_percent": {"S": 100}}], "zero_point_energy_meV_per_atom": 42.9, "vibrational_free_energy_meV_per_atom": {"50 K": 43, "100 K": 40, "200 K": 25, "298 K": 1, "600 K": -113, "1000 K": -324}, "vibrational_entropy_J_per_K_mol_atoms": {"50 K": 2.4, "100 K": 8.2, "200 K": 19.3, "298 K": 27.7, "600 K": 44.0, "1000 K": 56.5}, "isochoric_heat_capacity_J_per_K_mol_atoms": {"50 K": 4.9, "100 K": 12.1, "200 K": 19.5, "298 K": 22.1, "600 K": 24.2, "1000 K": 24.7}, "isochoric_specific_heat_at_298_K_J_per_g_K": 0.322, "mean_on_site_force_constant_N_per_m": {"Hf": 242, "S": 157}, "rms_displacement_along_one_axis_at_298_K_Å": {"Hf": 0.077, "S": 0.094}, "rms_displacement_along_one_axis_at_0_K_Å": {"Hf": 0.031, "S": 0.051}, "rms_displacement_by_axis_at_298_K_Å": {"Hf": {"a": 0.082, "b": 0.064, "c": 0.083}, "S": {"a": 0.091, "b": 0.093, "c": 0.098}}}, "measured": ["Measured: highest zone-centre phonon 527 cm⁻¹ (298 K, Ag mode, Raman).", "Measured: highest zone-centre phonon 524 cm⁻¹ (monoclinic P2_1/m, single crystal, 300 K, Raman).", "Measured: highest zone-centre phonon 525 cm⁻¹ (ZrSe3 type, Bu mode, S-S pair stretch, infrared transmission)."], "ground_state": {"method": "r²SCAN+rVV10", "program": "dft", "energy_above_hull_meV_per_atom": 0, "magnetic_order": "none"}, "notes_on_the_results": {"notes": ["The optical frequencies at Γ are without the shift of the longitudinal modes, which takes none above the highest.", "The zone's boundary is listed only where a wave doubles the cell. The softest mode there has 68% of its kinetic energy on Hf and 32% on S, and moves the atoms mostly along a.", "The displacements are rough, since they rest on long waves that slide layers, chains or molecules past one another."]}, "run_times": {"this_property": ["r²SCAN+rVV10 single point, 17 runs (8 atoms, 144 k-points): 36 s to 1.9 min each on 4 vCPUs (AMD EPYC), summing to 26 min.", "r²SCAN+rVV10 single point, 48 runs (16 atoms, 72 k-points): 33 s to 1.8 min each on 16 vCPUs, summing to 46 min.", "r²SCAN DFPT permittivity and Born charges with their ground state (8 atoms, 96 k-points, 640-point k-mesh for the field's response in a reduced basis): 5.2 min on 16 vCPUs (AMD EPYC).", "phonopy, phonon spectrum and thermal properties from given force constants (8 atoms): 2 s on 4 vCPUs (AMD EPYC).", "phonopy, phonon density of states from given force constants (8 atoms): 2 s on 4 vCPUs (AMD EPYC).", "phonopy, phonon dispersion from given force constants (8 atoms): 2 s on 4 vCPUs (AMD EPYC).", "Together these used 15 vCPU-hours."]}}